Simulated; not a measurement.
{"formula": "Hf5Ge3", "space_group": "P6_3/mcm", "property": "Bader charges", "method": {"name": "r²SCAN, with Bader's analysis of the density", "program": "our DFT code", "known_error": "In our tests on over 100 crystals, our DFT code's and VASP's mean charges of an element differed by 0.01 e in the median, and by about 0.3 e at most, in perchlorates, where our DFT code's match a calculation with all the electrons."}, "notes": ["Sites are numbered by element in the order of the structure's list, and are given only where an element's atoms differ by 0.05 e or more.", "A Bader charge is not an oxidation state: in a salt it's usually smaller, and in an alloy it also counts how the atoms share the space.", "Our own script averages the atoms' charges, and gives any maximum of the density on a bond between two like atoms of a non-metal or metalloid to those atoms.", "Electrons between the atoms, as in an electride, count as an atom's unless the density has a maximum there.", "The values leave out spin–orbit coupling."], "values": {"mean_charges_e": {"Hf": 1.13, "Ge": -1.88}, "charges_of_unlike_sites_e": {"Hf1": 1.06, "Hf2": 1.17}, "mean_basin_volumes_Å3": {"Hf": 16.4, "Ge": 23.2}}, "structure": {"cell": {"a": 7.96, "c": 5.531}, "sites": [["Hf", "4d", "1/3", "2/3", 0], ["Hf", "6g", 0.2525, 0, 0.25], ["Ge", "6g", 0.6109, 0, 0.25]], "relaxed_in": "r²SCAN", "starting_structure": "a calculated one from the Materials Project"}, "ground_state": {"method": "r²SCAN", "program": "our DFT code", "energy_above_hull_meV_per_atom": 8, "magnetic_order": "none"}, "run_times": {"this_property": ["Our DFT code, r²SCAN single point with Bader charges (16 atoms, 441 k-points): 1.9 min on 4 vCPUs (Intel Xeon)."]}}